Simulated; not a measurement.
{"formula": "V12InAl3", "space_group": "Pmmm", "property": "magnetocrystalline anisotropy and orbital moments", "method": {"name": "r²SCAN with spin–orbit coupling, in the projected form, by second variation, summed by tetrahedra, without the spins' canting", "program": "dft", "known_error": "On 20 ferromagnetic metals in our tests, given their measured structures and orders, it had the measured easy direction for 16 and the anisotropy constant within a factor of two for 10, but another order can reverse its sign. r²SCAN has no unique form for spins that can tilt. On 60 random magnets with small cells, in the DFT code but with smearing, older PAW data and coarser k-meshes, the spin–orbit part in its multicollinear form, which we trust less, differed from the projected form's by a median of 21%, and had the other sign for 6."}, "notes": ["In the calculated order, spins are opposed in all of the V1–V1 pairs at 2.36 Å and in all of the V3–V4 pairs at 2.39 Å. An element's sites are numbered as they come in the structure. The real crystal's pattern can be another.", "The anisotropy is for 0 K, and includes the dipolar energy. We haven't tested the orbital moments against measurements.", "The remaining notes are on the crystal's structure and ground state.", "r²SCAN can give a metal moments that are too large, or that the real one lacks, and can choose the wrong order."], "caution": "The crystal's structure or ground state is in some doubt; see the notes after the results.", "values": {"anisotropy_constant_MJ_per_m3": 0.033, "anisotropy_energy_meV_per_magnetic_atom": 0.0041, "easy_axis": "[1 0.06 −0.46]", "hard_axis": "[1 −0.94 0.52]", "direction_is_clear_of_the_k_point_error": false, "orbital_moments_μB": {"spins along [1 0.06 −0.46]": {"V1": -0.026, "V2": -0.019, "V3": -0.024, "V4": -0.022, "V5": -0.021}, "spins along [0.41 1 0.26]": {"V1": -0.023, "V2": -0.02, "V3": -0.025, "V4": -0.02, "V5": -0.023}}}, "structure": {"cell": {"a": 4.892, "b": 4.9, "c": 9.769}, "sites": [["V", "2i", 0.2409, 0, 0], ["V", "2j", 0.2545, 0, 0.5], ["V", "2r", 0, 0.5, 0.1311], ["V", "2r", 0, 0.5, 0.3762], ["V", "4v", 0.5, 0.2453, 0.2574], ["In", "1f", 0.5, 0.5, 0], ["Al", "1h", 0.5, 0.5, 0.5], ["Al", "2q", 0, 0, 0.2512]], "relaxed_in": "r²SCAN", "starting_structure": "a calculated one from the Alexandria database"}, "ground_state": {"method": "r²SCAN", "program": "dft", "energy_above_hull_meV_per_atom": 92, "magnetic_order": "antiferromagnetic"}, "notes_on_the_results": {"notes": ["Spin–orbit coupling is added to the collinear state by second variation. In r²SCAN the spin moments within atomic spheres are V1 ±1.31; V2 ±1.18; V3 ±1.33; V4 ±1.22; V5 ±1.28 and ±1.22 μB.", "The easiest direction comes out as [1 0.06 −0.46]. Spins along [0.41 1 0.26] cost 0.0041 meV per magnetic atom more, and along [1 −0.94 0.52], the hardest, 0.0219. The barrier between the first two is K = 0.0333 MJ/m³, to within about 0.0229 from the k-points and how they are summed. K is too near its error, so which direction is easier isn't settled. The order has less symmetry than the crystal, and these directions are for one of its domains.", "In meV per magnetic atom, the energy along [0.41 1 0.26] less that along [1 0.06 −0.46] is made of +0.0023 from spin–orbit coupling in second variation with smearing, +0.0020 from removing the smearing and −0.0002 from the dipolar fields between the atoms (without a sample's shape). Half the change in each element's spin–orbit energy is V +0.0006, In +0.0017, Al −0.0001. That splits what two elements cause together equally between them, and would add up to the first part if second order were exact. The shares leave out what removing the smearing adds, so they are at best a rough guide to which element causes the anisotropy.", "Orbital moments are means over a site's atoms, projected on orthogonalised (Löwdin) atomic orbitals, in second variation, and positive where parallel to the atom's spin.", "The dipolar part is summed over the spin density of the run without spin–orbit coupling. It leaves out each atom's field on itself, taking an atom to be all the points that lie nearest to it. With touching spheres as the atoms, it would be −0.0003 meV per magnetic atom, in place of −0.0002.", "In its projected form, r²SCAN sees the spin density only along the direction that is being tested, so a tilt of the spins away from that direction has no exchange field. Symmetry lets the spins cant when they lie along some of these directions. The projected form leaves out the energy of that canting, which can exceed the whole anisotropy, and reverse its sign.", "The finest k-mesh has 4,320 points. The directions' energies are summed on it by tetrahedra, which have no smearing but converge more slowly with the k-mesh. The density, the spin and orbital moments and the elements' shares have a Gaussian smearing of 0.1 eV. The PAW data and the cutoff, of 429 eV, are the defaults of the DFT code.", "The remaining notes are on the crystal's structure and ground state.", "In its magnetic order, a distortion strains the crystal by up to 1.0% and shifts atoms by up to 0.06 Å, which is averaged out in the structure that is given."]}, "run_times": {"this_property": ["r²SCAN single point (16 atoms, 160 k-points, spin-polarised): 40 s on 16 vCPUs (Intel Xeon).", "NumPy and SciPy, dipolar sum over the spin density: 4 s on 16 vCPUs (Intel Xeon).", "r²SCAN single point with force-theorem magnetic anisotropy, continued from the converged state, 2 runs (16 atoms, 160 k-points, spin-polarised): 8.2 min (1,280-point k-mesh for the non-self-consistent bands) and 24 min (4,320-point k-mesh for the non-self-consistent bands) on 16 vCPUs (Intel Xeon).", "Together these used 8.8 vCPU-hours."]}}